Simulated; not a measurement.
{"formula": "PtAuZn", "space_group": "Amm2", "property": "plasma frequency and Fermi velocity", "method": {"name": "r²SCAN", "program": "Our DFT code and BoltzTraP2 26.3.1", "known_error": "In our tests on 28 metals, its plasma frequencies missed the measured ones by 13% in the median and were mostly too high, most of all in the magnets Fe and FeSn, at 1.7 and 2.6 times the measured."}, "notes": ["BoltzTraP2 interpolated the bands from 375 irreducible k-points. The sums over the Fermi surface are at 300 K, without spin–orbit coupling. The plasma frequency is Drude's, unscreened. All electrons are taken to have one mean free path λ, which isn't calculated. Correlations that make electrons heavier are left out."], "values": {"plasma_frequency_eV": 5.81, "rms_fermi_velocity_1e5_m_per_s": 10.5, "resistivity_times_mean_free_path_1e-16_ohm_m2": 15.8, "lowest_plasma_frequency_eV": 4.67, "highest_plasma_frequency_eV": 6.89, "resistivity_times_mean_free_path_along_best_axis_1e-16_ohm_m2": 11.6, "resistivity_times_mean_free_path_along_worst_axis_1e-16_ohm_m2": 22.8}, "structure": {"cell": {"a": 3.787, "b": 4.065, "c": 11.994}, "sites": [["Pt", "2a", 0, 0, 0], ["Pt", "2a", 0, 0, 0.3257], ["Au", "2a", 0, 0, 0.6547], ["Au", "2b", 0.5, 0, 0.8282], ["Zn", "2b", 0.5, 0, 0.1609], ["Zn", "2b", 0.5, 0, 0.4842]], "relaxed_in": "r²SCAN", "starting_structure": "a calculated one from the Alexandria database"}, "ground_state": {"method": "r²SCAN", "program": "our DFT code", "energy_above_hull_meV_per_atom": 83, "magnetic_order": "none"}, "repeats": [{"of": "a sum over the Fermi surface", "report": ["Fermi surface at 300 K, on the structure that our DFT code relaxed, by BoltzTraP2 on VASP's bands in r²SCAN without spin–orbit coupling.", "The plasma frequency is 6.89 eV along a, 5.66 along c and 4.68 along b, with a root mean square of 5.81. The root-mean-square velocity is 10.6 × 10⁵ m/s. On its own k-mesh and at 300 K, this sum has 0.18 states per eV and atom at the Fermi level.", "With one mean free path for all electrons, the resistivity times that path is 11.6 × 10⁻¹⁶ Ω m² along a, 16.8 along c and 22.7 along b, with a harmonic mean of 15.8.", "Each run chooses its own uniform k-mesh, which here has 2,304 points, so part of any difference from another run may be the mesh's."], "run_times": {"this_calculation": ["BoltzTraP2, band interpolation and Boltzmann transport, 2 runs (6 atoms, 5 bands): 12 s (375 irreducible k-points) and 13 s (149 irreducible k-points) on 4 vCPUs (AMD EPYC)."]}}], "notes_on_the_results": {"notes": ["The plasma frequency is 6.89 eV along a, 5.64 along c and 4.67 along b, with a root mean square of 5.81. On their own k-mesh, these sums have 0.18 states per eV and atom at the Fermi level.", "The resistivity times λ is 11.6 × 10⁻¹⁶ Ω m² along a, 16.8 along c and 22.8 along b, with a harmonic mean of 15.8."]}, "run_times": {"this_property": ["Our DFT code, r²SCAN single point with band energies, 2 runs (6 atoms, 480 k-points): 20 s (bands at 149 k-points) and 47 s (bands at 320 k-points) on 4 vCPUs.", "Our DFT code, r²SCAN single point with band energies (6 atoms, 480 k-points, bands at 375 k-points): 13 s on 16 vCPUs (AMD EPYC).", "BoltzTraP2, band interpolation and Boltzmann transport, 2 runs (6 atoms, 5 bands): 11 s (375 irreducible k-points) and 13 s (149 irreducible k-points) on 4 vCPUs (Intel Xeon).", "Together these used 9.5 vCPU-minutes."]}}